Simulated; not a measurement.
{"material": "amorphous In₈₀Al₁₃Zn₇ oxide", "nominal_atomic_percent": {"Al": 5.27, "In": 32.45, "O": 59.43, "Zn": 2.84}, "how_its_cells_were_made": "The learned potential PET-MAD-S 1.6 cooled 6 melts of about 101 atoms (starting temperature 2900 to 3400 K) at 71 to 190 K/ps, with its pressure corrected to DFT's, to 45% of their starting temperature, and then to 300 K in a few ps. VASP, in r²SCAN+rVV10 without spin, then relaxed each glass's atoms and volume at 0 K. Springs kept the hot anions from pairing. So fast a quench leaves more disorder than a real glass has, and the composition may really crystallise or unmix.", "cell": "Number 6 of 6. One cell's values scatter about the glass's.", "atoms_in_the_cell": {"Al": 5, "In": 33, "O": 60, "Zn": 3}, "structure": {"method": "A learned potential's quench, last relaxed in r²SCAN+rVV10 by our DFT code.", "cubic_cell_side_angstrom": 10.844, "positions_angstrom": {"Al": [[4.58, 4.97, 7.57], [6.13, 2.34, 8.28], [8.26, 2.52, 10.19], [4.27, 0.19, 3.88], [5.36, 8.43, 0.74]], "In": [[5.37, 5.85, 2.7], [2.69, 10.72, 0.68], [2.73, 8.26, 2.84], [9.11, 9.64, 6.44], [2.91, 2.57, 9.75], [8.53, 6.43, 4.87], [8.05, 4.45, 7.6], [0.04, 2.14, 7.73], [0.1, 2.04, 0.82], [5.28, 2.36, 1.25], [8.38, 3.63, 2.29], [7.22, 9.17, 3.53], [0.73, 8.0, 10.77], [5.9, 10.55, 6.25], [2.77, 5.49, 5.07], [8.17, 6.86, 1.36], [1.17, 0.67, 5.01], [5.77, 10.55, 9.56], [5.93, 3.41, 4.92], [5.5, 7.11, 5.81], [5.95, 5.36, 10.33], [10.53, 4.88, 10.04], [8.91, 1.24, 4.27], [2.88, 5.51, 10.84], [1.15, 10.16, 8.54], [0.44, 6.68, 7.39], [3.42, 2.15, 6.65], [10.46, 9.22, 3.03], [8.47, 7.69, 8.75], [2.8, 2.86, 2.93], [0.41, 6.07, 2.51], [10.74, 3.9, 4.72], [3.59, 7.84, 8.51]], "O": [[5.42, 9.8, 4.23], [0.97, 5.26, 6.01], [4.15, 5.79, 9.17], [4.55, 3.26, 8.31], [4.75, 1.32, 5.2], [2.18, 0.29, 6.86], [3.95, 6.89, 3.99], [7.33, 6.98, 10.3], [7.27, 1.28, 9.23], [1.98, 6.81, 1.31], [7.29, 8.09, 5.37], [7.27, 2.19, 0.96], [7.77, 10.83, 5.46], [9.34, 1.0, 10.75], [5.02, 8.62, 9.79], [3.7, 6.41, 6.79], [0.99, 9.46, 1.52], [9.6, 7.66, 6.61], [9.56, 5.17, 3.31], [10.14, 8.88, 9.5], [1.64, 4.6, 3.4], [6.48, 5.57, 4.51], [7.03, 5.07, 1.51], [9.47, 3.14, 8.79], [1.37, 1.0, 9.98], [10.22, 0.14, 7.75], [10.41, 10.29, 4.79], [6.26, 5.72, 7.43], [9.41, 3.59, 0.43], [4.17, 3.82, 0.23], [1.76, 8.39, 7.33], [3.97, 9.27, 1.58], [4.65, 8.9, 6.79], [6.4, 7.81, 2.16], [1.72, 1.42, 1.88], [4.27, 1.06, 10.56], [0.94, 7.66, 3.78], [4.18, 4.11, 5.93], [4.71, 3.8, 3.0], [2.16, 2.43, 4.86], [8.67, 10.51, 2.74], [4.69, 6.58, 0.8], [10.39, 2.07, 5.69], [9.47, 5.86, 8.53], [1.9, 2.95, 7.92], [2.34, 9.14, 9.91], [5.16, 0.8, 7.85], [10.15, 6.51, 0.71], [1.38, 3.84, 10.84], [9.08, 4.72, 5.85], [1.26, 6.34, 9.4], [7.68, 9.53, 8.15], [7.37, 2.55, 3.75], [8.94, 7.78, 3.14], [6.99, 3.75, 9.45], [10.11, 2.43, 2.95], [2.72, 10.14, 4.23], [4.18, 1.16, 2.49], [6.85, 2.89, 6.77], [6.57, 9.89, 0.55]], "Zn": [[2.89, 9.36, 6.05], [7.89, 0.29, 1.1], [8.96, 10.64, 9.28]]}}, "density": {"method": "The volume that VASP's r²SCAN+rVV10 gave after the learned potential's quench.", "known_error": "It was 4% from the measured density (root mean square) in 45 oxide glasses and dense films.", "g_per_cm3": 6.62}, "thermal_conductivity": {"method": "Calculated by the harmonic theory of Allen and Feldman, in r²SCAN+rVV10 without spin, by our plane-wave PAW DFT code. That relaxed the cell's atoms again at its volume, to 0.003 eV/Å, and found its force constants by perturbation theory, at 500 eV and Γ. They were interpolated to 4×4×4 wavevectors, with the long-ranged forces of the Born charges. A mode's diffusivity sums its couplings to the others by the heat flux, and we gave that sum's delta function a Gaussian's standard deviation of 1.1 meV, which is four spacings of the lower half of the modes. The modes have Bose–Einstein statistics, and the structure is frozen at every temperature. Anharmonicity, the long free paths of sound waves, any electrons' heat and a film's interfaces are left out.", "known_error": "It usually reads low, and it failed its check on films. For about 55 bulk oxide glasses at room temperature, it gave a median 0.8 of the measured value, and 0.65 to 1.1 for eight in ten. About a quarter of those were measured as diffusivities, which we multiplied by our own heat capacities. For 19 oxide and nitride films the median was 0.8 too, but that range was 0.5 to 1.6, and it predicted the changes between one laboratory's films no better than assuming none. In–Zn and In–Ga–Zn oxides read 0.45 to 0.75, and no oxide of Hf or Zr could be checked. Other temperatures are nearly unchecked, and the cold values can be much lower still, as Si₃N₄'s was at 100 K.", "cautions": ["Some of these results are doubtful; see the notes after them."], "at_300_k_w_per_m_k": 0.818, "along_x_y_and_z_at_300_k_w_per_m_k": [0.824, 0.854, 0.776], "by_temperature_w_per_m_k": {"100 K": 0.44, "150 K": 0.59, "200 K": 0.696, "250 K": 0.769, "300 K": 0.818, "400 K": 0.878, "500 K": 0.909, "600 K": 0.928}, "notes_on_the_results": {"cautions": ["In this cell, the Bragg reflections are near or over our limit for a glass, so there may be some crystalline order."]}}, "dielectric_response": {"method": "Perturbation theory in r²SCAN+rVV10 by our DFT code, on a shifted 2×2×2 mesh, with the ions' part from the harmonic modes at Γ. One soft mode can dominate that part in a cell.", "known_error": "These weren't themselves checked against measurements. In 356 oxide cells both constants were a median 2% above those of a method in VASP, whose static constant erred by about 25% against measured oxides. That one was 1.6 to 1.8 times too high for five of nine films with much La or Zr, and only 0.4 to 0.6 of the four highest measured constants, those of Nb₂O₅, SrTa₂O₆, LaLuO₃ and a bismuth borate.", "electronic_dielectric_constant": 4.34, "static_dielectric_constant": 15.5, "mean_born_charges_e": {"Al": 2.94, "In": 3.26, "O": -2.14, "Zn": 2.12}}, "notes_on_the_results": {"remarks": ["1 of the 6 melts showed Bragg peaks at first, and ended amorphous only when cooled again, faster."]}, "run_times": ["r²SCAN+rVV10 relaxation, perturbation theory with a field and Allen–Feldman sums in our DFT code (101 atoms): 714 s on 16 vCPUs (AMD EPYC)."]}